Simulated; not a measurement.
{"formula": "Cd3SnCl8", "space_group": "R-3m", "property": "one free layer's structure and bands, and the energy to peel it off the crystal", "method": {"name": "r²SCAN+rVV10, with HSE06 for the gap that is marked so", "program": "dft", "known_error": "In our tests its exfoliation energies lay within the wide scatter of measurements for three crystals and 35% under the one measurement for a fourth, the gaps of 11 monolayers were on average a fifth narrower than tunnelling spectra give on a substrate (which itself narrows them), and the ionisation energies of three dichalcogenides were within 0.15 eV of the usual values on a substrate, so that with the narrow gaps their affinities came out 0.4 to 0.6 eV too large, while wide-gap BN's ionisation energy was 1.5 eV too small. Those tests were all without HSE06."}, "notes": ["The layer's other figures leave out spin–orbit coupling.", "The shortest contact between the crystal's layers is Cl–Cl.", "The layer was relaxed with about 14 Å of vacuum between its images, keeping its symmetry, and wasn't tested for distortions or unstable vibrations. Its cell is converged to about 0.3% by its stress, with any steps made between relaxations in fixed cells.", "The space group and the ground state are the bulk crystal's, as are the sizes of the errors in the later notes, though their warnings about the method hold for the layer too.", "The remaining notes are on the crystal's structure and ground state.", "The gap of a halide in r²SCAN+rVV10 is typically 25 to 35% too narrow, by our tests."], "caution": "Some of these results are doubtful; see the notes after them.", "values": {"exfoliation_energy_meV_per_Å2": 11.7, "exfoliation_energy_meV_per_atom": 52, "layer_band_gap_eV": 3.12, "layer_gap_is_direct": false, "layer_least_direct_gap_eV": 3.69, "layer_valence_top_at": "K", "layer_conduction_bottom_at": "Γ", "layer_band_gap_hse06_eV": 3.75, "layer_band_gap_with_spin_orbit_eV": 3.11, "layer_ionisation_energy_eV": 6.74, "layer_electron_affinity_eV": 3.63, "layer_magnetic_order": "none", "layer_thickness_between_outermost_nuclei_Å": 2.95, "layer_strain_when_freed_percent": -0.5, "layer_spacing_in_the_crystal_Å": 5.79, "shortest_contact_between_layers_Å": 3.59}, "structure": {"free_layer": {"layer_group_in_its_standard_setting": "p-3m1", "cell": {"a": 7.838, "b": 7.838, "gamma": 120.0}, "columns": ["element", "x", "y", "height_Å"], "atoms": [["Cd", 0.0, 0.5, 0.0], ["Cd", 0.5, 0.0, 0.0], ["Cd", 0.5, 0.5, 0.0], ["Sn", 0.0, 0.0, 0.0], ["Cl", 0.1772, 0.3544, -1.475], ["Cl", 0.1772, 0.8228, -1.475], ["Cl", 0.6456, 0.8228, -1.475], ["Cl", 0.6667, 0.3333, -1.418], ["Cl", 0.3333, 0.6667, 1.418], ["Cl", 0.3544, 0.1772, 1.475], ["Cl", 0.8228, 0.1772, 1.475], ["Cl", 0.8228, 0.6456, 1.475]], "relaxed_in": "r²SCAN+rVV10"}, "bulk_crystal": {"cell": {"a": 7.879, "c": 17.366}, "sites": [["Cd", "9d", 0.5, 0, 0.5], ["Sn", "3b", 0, 0, 0.5], ["Cl", "6c", 0, 0, 0.2487], ["Cl", "18h", 0.156, 0.844, 0.0833]], "relaxed_in": "r²SCAN+rVV10", "starting_structure": "a calculated one from the Alexandria database"}}, "ground_state": {"method": "r²SCAN+rVV10", "program": "dft", "energy_above_hull_meV_per_atom": 37, "magnetic_order": "none"}, "notes_on_the_results": {"notes": ["Where the edges lie is less sure than the gap, since other valleys may come close.", "In HSE06, by the DFT code, at the same positions and without spin–orbit coupling, the layer's gap is 3.75 eV, indirect by 0.60 eV. The crystal's gap in HSE06 is 3.34 eV.", "In the DFT code's r²SCAN+rVV10, the layer's gap is 3.11 eV with spin–orbit coupling and 3.11 eV without."]}, "run_times": {"this_property": ["r²SCAN+rVV10 single point, 11 runs (12 atoms): from 9 s to 20 s (both of those: 45 k-points) on 4 vCPUs (Intel Xeon), summing to 2.8 min.", "r²SCAN+rVV10 relaxation in a fixed cell, 3 runs (12 atoms, 9 k-points, cell with vacuum, 4 steps): 21 to 22 s each on 4 vCPUs (Intel Xeon), summing to 64 s.", "r²SCAN+rVV10 single point with band energies, 4 runs (12 atoms, 9 k-points, cell with vacuum): from 11 s (bands at 21 k-points) to 34 s (bands at 38 k-points) on 16 vCPUs (Intel Xeon), summing to 81 s.", "HSE06 single point with band energies, 2 runs (12 atoms): 30 s (3×3×3 k-mesh, bands at 2 k-points) and 39 s (9 k-points, bands at 1 k-point, cell with vacuum) on 16 vCPUs (Intel Xeon).", "r²SCAN+rVV10+SOC single point with band energies (12 atoms, 9 k-points, bands at 10 k-points, cell with vacuum): 28 s on 16 vCPUs (Intel Xeon).", "Together these used 63 vCPU-minutes."]}}